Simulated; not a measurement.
{"subject": "Segregation of O to the coincidence interface of Ir(111) with β-Si3N4(0001)", "series": ["Guests at the coincidence interface of Ir(111) with β-Si3N4(0001), in which the guest changes", "O at the interfaces of Ir (fcc), in which the other material or the faces that meet changes"], "method": "Plane-wave PAW r²SCAN, at a cutoff of 570 eV, with no spin–orbit coupling, zero-point energy or entropy. The periodic cell has 293 sites and one guest for every 1.60 nm² of the interface, 13.6 Å from its images. Its size is fixed, and its second interface, whose atoms are held, is 10.9 Å away across the Ir. The learned potential PET-MAD proposed forms at the interface from 148 starts. r²SCAN relaxed 6 of those forms, mostly the likeliest to be lowest. The perfect crystal, in a cell of 108 sites, was searched likewise. The starts had the guest both on sites and in holes, and an atom that it replaces goes to the perfect crystal. A guest beside a vacancy wasn't tried, and a large one may lie lower there. Nor was it tried on the sites of the Si3N4 or inside that, where it may lie lower. Relaxations ran to 0.015 eV/Å, looser than the program's default, on 2 k-points with a Gaussian smearing of 0.25 eV. Each energy is a single point on 16 k-points, at a smearing of 0.15 eV, with a search for lower electronic states, extrapolated to no smearing. In those the program solves a few k-points and interpolates to the rest, which isn't its default, and the search's trials take a coarser mesh. The other cells' meshes are about as dense. The other methods are such single points on r²SCAN's lowest structures, scaled to their own volume of Ir: PBEsol (510 eV, lengths × 0.9959) and RPBE (510 eV, lengths × 1.011). Neighbours are an element's atoms up to 1.25 times as far as its nearest. A segregation energy is a form's energy less that of the guest's lowest form in the perfect crystal, so a negative one means that the interface binds it. Whether the guest would dissolve or precipitate isn't tested.", "known_errors": "In our tests on 6 cases at interfaces, twice the area moved the lowest segregation energy by 0.04 eV on average (8% of the mean size, and at most 0.11 eV), and the change in the work of separation by 0.07 eV on average (8% of the mean size, and at most 0.18 eV). Harder searches on other potentials found a form over 0.05 eV lower, in the bulk or at the interface, in none of 20 random cases, and on the faces in 4 of 20. None of those tests had a compound wire or SiO2. ", "lab_check": "Too few measurements could be compared to pass or fail our segregation energies at interfaces. Against the only one, a loosely measured enthalpy at Al's interface with Al₂O₃, r²SCAN bound the guest too weakly, by 57% of the measured size.", "clean_interface": {"method": "r²SCAN", "surface_cells_of_wire_and_partner": [25, 3], "angle_between_their_shortest_lattice_vectors_deg": 30.0, "wire_strain_percent": 0, "partner_principal_strains_percent": [3.2, 3.2], "wire_thickness_A": 10.9, "partner_thickness_A": 12.0, "wire_atoms_in_a_full_layer": 25, "wire_atoms_added_at_the_interface": 0, "wires_outer_layers": [{"atoms": 25, "spacing_from_the_partners_first_layer_A": 2.03}], "pairs_across_the_interface": {"Ir-N": {"shortest_A": 2.04, "within_2.54_A": {"pairs_per_nm2": 9.4, "mean_A": 2.15}}, "Ir-Si": {"shortest_A": 2.26, "within_3.02_A": {"pairs_per_nm2": 13.7, "mean_A": 2.55}}}, "work_of_separation_J_m2": 2.36, "work_of_parting_one_layer_within_the_wire_J_m2": 4.24, "found_by": "learned potentials' searches over translations and the number of the wire's atoms, with the lowest forms relaxed in r²SCAN. The orientation and termination were chosen, and the interface was kept sharp."}, "in_the_perfect_crystal": [{"form": "in place of Ir", "r²SCAN": {"site_without_the_guest": {"neighbours": "12 Ir at a mean 2.72 Å", "Voronoi_volume_A3": 14.2}, "guest_off_that_site_A": 1.2, "guest_to_neighbours_A": {"Ir": [1.98, 1.98, 1.98]}, "guest_Voronoi_volume_A3": 13.6, "largest_move_of_the_host_A": 0.14, "guest_Bader_charge_e": -0.85}}, {"form": "interstitial", "r²SCAN": {"nearest_site_of_the_clean_cell_A": 1.66, "guest_to_neighbours_A": {"Ir": [1.94, 1.94, 1.94, 1.94]}, "guest_Voronoi_volume_A3": 10.7, "largest_move_of_the_host_A": 0.28, "guest_Bader_charge_e": -0.95, "above_the_lowest_eV": 0.3}}], "at_the_interface": [{"form": "in place of Ir, 0.3 Å from the plane (the tightest site)", "such_places_per_nm2": 0.62, "r²SCAN": {"site_without_the_guest": {"neighbours": "1 Si at a mean 2.26 Å, 9 Ir at a mean 2.67 Å and 2 N at a mean 2.92 Å", "Voronoi_volume_A3": 13.4}, "guest_off_that_site_A": 1.46, "guest_to_neighbours_A": {"Si": [1.63], "Ir": [2.0, 2.08]}, "guest_Voronoi_volume_A3": 13.4, "largest_move_of_the_host_A": 0.25, "guest_Bader_charge_e": -1.34, "segregation_energy_eV": -3.92}}, {"form": "interstitial, 0.9 Å from the plane, towards the Si3N4", "such_places_per_nm2": 0.62, "r²SCAN": {"nearest_site_of_the_clean_cell_A": 2.03, "guest_to_neighbours_A": {"Si": [1.62], "Ir": [2.0]}, "guest_Voronoi_volume_A3": 14.4, "largest_move_of_the_host_A": 1.12, "guest_Bader_charge_e": -1.31, "segregation_energy_eV": -3.64}}, {"form": "in place of Ir, 0.2 Å from the plane", "such_places_per_nm2": 0.62, "r²SCAN": {"site_without_the_guest": {"neighbours": "1 Si at a mean 2.27 Å, 9 Ir at a mean 2.69 Å and 2 N at a mean 3.00 Å", "Voronoi_volume_A3": 13.8}, "guest_off_that_site_A": 1.32, "guest_to_neighbours_A": {"Si": [1.63], "Ir": [2.06, 2.11]}, "guest_Voronoi_volume_A3": 13.6, "largest_move_of_the_host_A": 0.24, "guest_Bader_charge_e": -1.34, "segregation_energy_eV": -3.53}}, {"form": "off its site, on the plane, with one Ir site left empty 1.6 Å away", "such_places_per_nm2": 0.62, "r²SCAN": {"site_without_the_guest": {"neighbours": "1 Si at a mean 2.52 Å, 9 Ir at a mean 2.72 Å and 4 N at a mean 3.44 Å", "Voronoi_volume_A3": 15.7}, "guest_off_that_site_A": 1.62, "guest_to_neighbours_A": {"Si": [1.64], "Ir": [2.07, 2.08]}, "guest_Voronoi_volume_A3": 14.6, "largest_move_of_the_host_A": 0.18, "guest_Bader_charge_e": -1.33, "segregation_energy_eV": -3.21}}, {"form": "interstitial, on the plane", "such_places_per_nm2": 0.62, "r²SCAN": {"nearest_site_of_the_clean_cell_A": 1.44, "guest_to_neighbours_A": {"Si": [1.65], "Ir": [2.08, 2.17, 2.18]}, "guest_Voronoi_volume_A3": 11.0, "largest_move_of_the_host_A": 0.36, "guest_Bader_charge_e": -1.32, "segregation_energy_eV": -3.1}}, {"form": "interstitial, 0.3 Å from the plane, towards the Si3N4", "such_places_per_nm2": 0.62, "r²SCAN": {"nearest_site_of_the_clean_cell_A": 1.47, "guest_to_neighbours_A": {"Si": [1.66], "Ir": [2.05, 2.19, 2.38]}, "guest_Voronoi_volume_A3": 11.4, "largest_move_of_the_host_A": 0.38, "guest_Bader_charge_e": -1.32, "segregation_energy_eV": -3.03}}], "lowest_form": {"segregation_energy_eV": {"r²SCAN": -3.92, "PBEsol": -3.84, "RPBE": -3.59}, "agreement": "The methods agree on the sign. In r²SCAN, PBEsol and RPBE the interface binds the guest. They span 0.33 eV, or 8% of the largest."}, "cohesion": {"method": "The cell is parted between its two materials by 13 Å of vacuum, with a dipole correction, and relaxed. The change in the work of separation is the guest's energy on the faces less that in its lowest form at the interface (Rice and Wang's measure), so a positive one strengthens it and a negative one embrittles it. This is ideal brittle parting, with no plasticity, and it matters only as far as the guest gathers there. r²SCAN relaxed 5 of the potential's forms on the faces. The two materials stay joined at the cell's second interface.", "lab_check": "This sort missed its lab check, of the sign of a guest's effect on adhesion. With the guest in the lowest form that counted on either face, r²SCAN (in some cases r²SCAN+rVV10) had the right sign in 12 of 13 cases where it lowers a measured adhesion, and in 6 of 11 where it raises one (3 of 11 before we found values on oxides' faces unsound, and stopped counting them). With the guest kept on the wire's face those were 9 of 13 and 9 of 11. Most of the measurements are loose, and a bare face can be far more reactive than a real one.", "doubts": ["Some of these results are doubtful; see the notes after them."], "with_the_guest_on_the_face_of_the_wire": {"form": "added, 1.3 Å beyond the outermost plane of the face of Ir", "r²SCAN": {"guest_to_neighbours_A": {"Ir": [2.03, 2.04, 2.04]}, "largest_move_of_the_host_A": 0.09, "guest_Bader_charge_e": -0.82, "change_in_work_function_eV": 0.04, "segregation_energy_eV": -3.73}, "change_in_work_of_separation_eV_per_guest": {"r²SCAN": 0.19, "PBEsol": -0.2, "RPBE": -0.1}, "at_this_coverage": {"r²SCAN": {"J_m2": 0.02, "percent_of_the_clean_work": 0.8}}, "agreement": "The methods disagree on the sign. In PBEsol and RPBE it lowers the work of separation of the interface. In r²SCAN it raises the work of separation of the interface. They span 0.39 eV, or 195% of the largest."}, "with_the_guest_on_the_face_of_the_other_material": {"form": "added, 0.7 Å beyond the outermost plane of the face of Si3N4", "r²SCAN": {"guest_to_neighbours_A": {"N": [1.6], "Si": [1.64]}, "largest_move_of_the_host_A": 0.24, "guest_Bader_charge_e": -0.94, "change_in_work_function_eV": 0.14, "segregation_energy_eV": -2.83}, "change_in_work_of_separation_eV_per_guest": {"r²SCAN": 1.09, "PBEsol": 0.71, "RPBE": 0.62}, "at_this_coverage": {"r²SCAN": {"J_m2": 0.11, "percent_of_the_clean_work": 4.6}}, "agreement": "The methods agree on the sign. In r²SCAN, PBEsol and RPBE it raises the work of this parting, which isn't the easiest. They span 0.47 eV, or 43% of the largest."}, "notes_on_the_results": {"doubts": ["So its faces are metastable, and the value of a guest that disturbs them is unsure by up to about 0.8 eV.", "The bare Si3N4 is rough and soft. "]}}, "structure": {"about": "The lowest form at the interface, relaxed in r²SCAN, in Å, from the guest outwards. The interface is normal to z.", "cell": [[13.593, 0.0, 0.0], [-6.797, 11.772, 0.0], [-0.662, -0.207, 22.904]], "atoms": "O 0.00 0.00 0.00; Si -0.89 0.37 1.31; Ir 1.74 0.61 -0.76; Ir 0.14 -1.91 -0.79; N -1.92 -1.00 1.30; N 0.25 0.38 2.65; N 2.69 -0.24 0.86; N -1.87 1.92 1.22; Ir 0.42 2.93 -0.71; Ir -2.51 -1.73 -0.62; Ir 0.24 1.31 -2.88; Si 2.05 0.30 2.54; Ir -1.14 -1.04 -2.91; Ir 2.79 -1.90 -0.45; N 0.53 3.17 1.37; Ir 1.56 -1.06 -2.95; Ir -2.38 2.74 -0.77; Si -1.11 3.62 1.27; Ir -3.89 0.53 -0.79; Si -2.34 -1.88 2.70; Ir -2.47 1.26 -2.94; Si -3.65 1.59 1.31; Si -0.74 0.41 4.12; N 2.77 1.90 2.59; Ir 3.00 2.90 -0.80; Ir 4.29 0.44 -0.44; Ir -1.18 -4.09 -0.87; Ir 2.96 1.30 -2.95; Ir 0.24 -3.41 -2.96; Si 1.66 3.27 2.66; Ir 1.45 -4.27 -0.57; N -1.78 -1.03 4.15; Si -1.07 -4.40 1.38; N -1.59 -3.49 2.78; N 0.65 -4.51 1.40; N 2.51 -0.61 4.04; Ir -1.11 3.63 -2.91; N -1.78 1.87 4.08; Ir -3.86 -1.07 -2.88; Ir 1.61 3.67 -2.94; N -4.06 0.77 2.78; Si 3.72 -3.01 1.39; N 2.73 -3.18 2.79; Ir -2.57 -3.36 -2.90; Ir 0.21 -0.27 -5.12; Ir 2.90 -3.41 -2.77; Ir 4.27 -1.07 -2.92; Ir -1.10 5.15 -0.70; N -4.08 -2.05 2.71; N 0.69 3.30 4.14; N -1.61 4.44 2.73; Si -1.07 3.50 4.14; Ir 1.66 5.26 -0.69; N 0.26 0.40 5.56; Si 1.66 -4.59 2.75; Ir -5.29 -1.80 -0.61; Ir -1.14 2.08 -5.10; N -4.50 3.09 1.38; Si 4.56 2.07 2.67; Ir -3.90 -4.11 -0.61; Si 3.23 -2.23 4.15; Ir -2.50 -0.29 -5.13; Si -3.56 1.68 4.17; Ir 1.59 2.09 -5.14; Si -5.09 -0.63 2.70; N 5.27 -2.10 1.36; Ir -1.12 -2.64 -5.13; Si 2.03 0.24 5.53; Si 5.74 -0.40 1.33; Ir 2.94 -0.26 -5.13; Ir 5.55 -1.92 -0.78; Ir -5.14 2.91 -0.60; N 5.25 0.44 2.77; Ir 1.60 -2.63 -5.12; Ir -3.83 3.62 -2.87; N 2.65 4.73 2.76; Ir -5.24 1.31 -2.89; Ir 4.30 -4.35 -0.64; Si -1.09 -4.36 4.20; N 0.68 -4.53 4.20; N -6.09 -0.61 1.24; N -4.10 -4.50 1.42; Si -2.29 -1.87 5.59; Ir 4.34 3.67 -2.91; Ir 5.65 1.26 -2.78; N 2.74 1.86 5.56; Ir -3.86 5.20 -0.77; Si 3.08 5.62 1.34; Ir -1.12 -5.75 -2.96; Si -4.71 -3.67 2.76; Ir -6.53 0.52 -0.60; Ir 1.58 -5.76 -2.92; Si 1.69 3.30 5.58; Ir -3.86 2.07 -5.11; N 4.75 -4.52 1.53; Ir 0.23 4.43 -5.14; N -1.56 -3.49 5.64; N 5.01 -2.07 4.14; N -4.30 3.30 4.16; Si -4.82 4.14 2.70; N 2.71 -3.07 5.61; Ir -3.87 -2.64 -5.15; N -4.07 0.82 5.60; Ir 4.33 2.07 -5.14; Si -0.74 0.43 7.01; Si 5.74 -0.45 4.19; Ir 4.28 -2.62 -5.10; Ir 0.25 -5.00 -5.15; Ir -2.50 4.42 -5.13; Ir 5.63 -3.44 -2.93; N -4.06 -2.06 5.61; N -1.55 4.36 5.59; Ir -5.21 -0.28 -5.13; N -1.78 -1.02 7.03; Si 6.28 -3.61 1.36; Ir 2.96 4.46 -5.11; N -6.10 -0.62 4.16; Si 1.69 -4.53 5.62; N 2.50 -0.62 7.00; N -1.79 1.86 7.00; Ir -1.14 0.55 -7.36; Si 4.51 2.05 5.59; N -4.26 -4.55 4.21; N -4.09 5.76 2.64; Ir 1.59 0.54 -7.37; Ir 0.23 -1.85 -7.33; Ir -2.50 -4.97 -5.13; Si -5.11 -0.63 5.60; Ir 5.66 -0.27 -5.08; Ir 7.00 -1.07 -2.89; N 5.24 0.42 5.62; Si 3.22 5.59 4.19; Ir 2.94 -4.98 -5.14; Si 4.42 -5.75 2.75; Ir 4.28 -5.77 -2.93; N 0.70 3.32 7.02; N 2.72 4.74 5.63; Ir 0.18 2.83 -7.36; Si -1.07 3.49 7.03; Ir -2.48 -1.87 -7.30; Ir -6.58 3.63 -2.86; Si -3.56 1.68 7.03; Si 3.24 -2.24 7.06; Ir 2.92 -1.83 -7.34; Si 6.05 -3.52 4.21; N 4.99 -4.94 4.20; Ir 7.01 -4.23 -0.73; Si -4.78 -3.68 5.63; Ir -2.45 2.83 -7.36; Ir -3.84 0.48 -7.36; Ir -6.54 5.13 -0.69; Ir 2.95 2.89 -7.28; Si -1.07 -4.36 7.08; N -6.52 4.45 2.83; N 0.70 -4.52 7.06; N 0.25 0.42 8.44; Si -4.78 4.17 5.60; N 7.13 -3.60 2.84; Ir -7.99 2.81 -0.64; Ir -1.13 -4.20 -7.31; Ir 4.32 0.54 -7.34; Ir -5.23 4.42 -5.11; Ir -6.59 2.07 -5.10; Si 2.01 0.23 8.45; Ir 1.56 -4.21 -7.47; Si -7.48 4.43 1.38; N -4.30 3.30 7.04; N 5.00 -2.06 7.08; N -8.33 2.95 1.39; Si -2.30 -1.88 8.46; N -4.06 5.80 5.61; Ir 7.01 -2.64 -5.09; Ir -1.16 5.21 -7.36; Si 5.72 -0.43 7.07; N 2.74 1.86 8.50; Ir 5.64 -5.01 -5.14; Ir 1.59 5.23 -7.32; Ir -5.20 -1.88 -7.34; Si 1.70 3.31 8.46; Si 4.50 -5.80 5.63; N -6.10 -0.60 7.05; N -1.56 -3.50 8.53; Ir -3.83 -4.22 -7.46; Ir 5.66 -1.84 -7.29; Ir -5.22 2.85 -7.30; N -4.06 0.83 8.47; N -4.30 -4.56 7.06; N 2.74 -3.10 8.50; Ir 4.26 -4.20 -7.33; Ir 8.38 -3.38 -2.85; Ir -1.11 -1.02 -9.43; Ir 7.02 -5.78 -2.94; Si 3.24 5.60 7.08; N -1.56 4.36 8.46; N -4.07 -2.05 8.52; N -6.55 4.34 5.64; Si -7.56 4.36 4.21; N 7.04 -3.51 5.65; Ir 1.62 -1.03 -9.54; Ir -3.88 5.21 -7.28; Ir 0.23 1.28 -9.68; Si 1.69 -4.53 8.49; Si 4.51 2.06 8.47; Ir -6.56 0.51 -7.31; Si -0.79 0.45 9.87; Si -5.12 -0.60 8.49; Si 6.05 -3.49 7.09; N -8.57 2.91 4.16; N 5.02 -4.94 7.07; N 5.22 0.43 8.50; N -1.76 -0.99 9.85; Ir -2.51 1.29 -9.67; Ir 3.03 1.38 -9.54; N 2.73 4.76 8.52; N -1.79 1.87 9.85; Ir 0.17 -3.35 -9.66; N 2.44 -0.70 9.91; Ir 1.53 3.65 -9.43; Ir -3.82 -1.18 -9.53; Ir -1.14 3.66 -9.68; N 0.67 3.32 9.85; Si -4.78 -3.68 8.49; Ir -7.93 4.41 -5.14; Ir 4.33 -1.06 -9.47; N -8.70 5.72 1.39; Si -1.06 3.44 9.89; Ir 2.97 -3.31 -9.59; Si -4.79 4.18 8.47; Si -3.51 1.71 9.89; Ir -9.21 5.30 -0.70; Ir -2.48 -3.57 -9.73; Si 3.23 -2.30 10.00; Ir -3.84 3.60 -9.42; Ir -5.21 1.24 -9.53; N 0.64 -4.62 9.90; Si -1.10 -4.37 10.00; Ir 7.01 -4.22 -7.32; Ir 8.37 -4.97 -5.12; N -4.05 5.80 8.53; Ir -6.57 5.20 -7.33; Ir -1.13 -5.78 -9.48; N -8.61 5.79 4.17; Si -7.55 4.35 7.08; N -4.28 3.27 9.86; Ir 5.74 1.21 -9.59; Si 4.53 -5.79 8.51; Ir -7.92 2.89 -7.48; N 0.15 0.50 11.29; Ir 4.43 3.73 -9.72; Ir 1.44 -5.71 -9.74; N 5.00 -2.05 10.08; Si 1.83 0.13 11.30; N -8.58 2.90 7.04; Si 5.67 -0.39 10.01; Ir 5.64 -3.40 -9.45; N 7.05 -3.48 8.52; N -6.56 4.34 8.53; Si -2.25 -1.76 11.32; N -4.19 -4.54 9.90; Ir 2.91 5.91 -9.64; N 2.56 1.78 11.25; Ir 9.75 -5.74 -2.90; N -6.14 -0.50 9.94; Ir 7.00 -1.10 -9.46; N -1.80 -5.98 10.10; Ir 4.18 -5.75 -9.52; Si 1.58 3.31 11.32; N -3.93 0.87 11.30; N -1.63 -3.42 11.39; N 2.65 -3.32 11.24; N -4.06 -1.85 11.26; N -1.59 4.22 11.30; Ir -6.48 3.65 -9.67; Si 6.10 -3.46 10.02; N 5.12 -4.95 9.95; Si 4.34 2.14 11.27; Si 1.71 -4.73 11.27; N 5.08 0.62 11.25; Si -5.12 -0.37 11.32; N -8.59 5.79 7.10; N 2.70 4.67 11.39; Si -4.62 -3.57 11.28; Ir -9.28 5.23 -7.31; Si -4.71 4.07 11.32; Ir 8.26 -3.45 -9.58; Ir 6.97 -5.76 -9.53; N -3.88 5.69 11.27; Si -7.55 4.39 10.00; N -8.64 3.01 9.89; Si 4.72 -5.91 11.33; N -6.46 4.37 11.39; N 7.27 -3.46 11.26; Si -10.33 5.59 10.00"}, "run_times": ["relaxations with the learned potential PET-MAD, which propose the guest's sites, 4 runs (108 to 293 atoms): 132 to 2,018 s each on 16 vCPUs (AMD EPYC).", "r²SCAN relaxation, 3 runs (108 to 109 atoms): 135 to 281 s each on 8 vCPUs (AMD EPYC).", "r²SCAN single point, with a search for lower electronic states, in the DFT code (108 atoms): 302 s on 16 vCPUs (AMD EPYC).", "r²SCAN single point, with a search for lower electronic states, in the DFT code, 10 runs (108 to 294 atoms): 45 to 166 s each on one H200.", "r²SCAN single point, with a search for lower electronic states, in the DFT code, 3 runs (109 to 294 atoms): 46 to 166 s each on one H100.", "PBEsol stresses of the perfect crystal, for its lattice, in the DFT code (1 atoms): 5 s on 16 vCPUs (AMD EPYC).", "PBEsol single point, with a search for lower electronic states, in the DFT code, 7 runs (108 to 294 atoms): 22 to 77 s each on one H200.", "RPBE stresses of the perfect crystal, for its lattice, in the DFT code (1 atoms): 5 s on 16 vCPUs (AMD EPYC).", "RPBE single point, with a search for lower electronic states, in the DFT code, 6 runs (108 to 294 atoms): 25 to 86 s each on one H200.", "RPBE single point, with a search for lower electronic states, in the DFT code, 2 runs (108 to 294 atoms): 30 to 80 s each on one H100.", "r²SCAN relaxation, 7 runs (293 to 294 atoms): 17 to 31 s each on one H200.", "r²SCAN relaxation, 8 runs (293 to 294 atoms): 339 to 864 s each on 16 vCPUs (AMD EPYC, Intel Xeon).", "r²SCAN relaxation (294 atoms): 28 s on one H100.", "PBEsol single point, with a search for lower electronic states, in the DFT code (294 atoms): 78 s on one H100."]}